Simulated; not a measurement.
{"formula": "BiSc2RuO8", "space_group": "Cmmm", "property": "band gap and magnetic moments under pressure", "method": {"name": "r²SCAN, from cells of slightly less and more volume with the shape and atoms relaxed, at 0 K", "program": "dft", "known_error": "In our tests of r²SCAN on nine mostly stiff crystals without moments, the gap's dE/d ln V was on average 1.0 eV from the measured one and its dE/dP 7 meV per GPa, though a soft crystal's error per GPa can be many times that, and those tests say nothing of a magnet's slopes."}, "notes": ["The slopes leave out spin–orbit coupling, which can change them.", "The remaining notes are on the crystal's structure and ground state.", "The magnetic orders were compared without spin–orbit coupling, which is strong on Ru, and can change which is lowest.", "r²SCAN can choose the wrong magnetic order, or give one to a crystal that really has none."], "caution": "Some of these results are doubtful; see the notes after them.", "values": {"gap_slope_with_pressure_meV_per_GPa": 0.2, "gap_slope_with_log_volume_eV": -0.03, "least_direct_gap_slope_with_log_volume_eV": -0.07, "log_moment_slope_with_log_volume": 0.79, "hydrostatic_bulk_modulus_GPa": 175}, "structure": {"cell": {"a": 6.676, "b": 6.806, "c": 6.426}, "sites": [["Bi", "2a", 0, 0, 0], ["Sc", "4l", 0, 0.5, 0.2516], ["Ru", "2d", 0, 0, 0.5], ["O", "4g", 0.3123, 0, 0], ["O", "4h", 0.2811, 0, 0.5], ["O", "8n", 0, 0.1908, 0.2702]], "relaxed_in": "r²SCAN", "starting_structure": "a calculated one from the Alexandria database"}, "ground_state": {"method": "r²SCAN", "program": "dft", "energy_above_hull_meV_per_atom": 37, "band_gap_eV": 0.34, "band_gap_with_spin_orbit_eV": 0.34, "magnetic_order": "antiferromagnetic"}, "notes_on_the_results": {"notes": ["With 1% less and more volume (steps of 0.01 in ln V), and the shape and atoms relaxed, in the same magnetic order, the pressure changes by +1.79 and −1.70 GPa, which is a bulk modulus of 175 GPa. Each 1% of volume changes a by 0.37%, b by 0.43% and c by 0.20%.", "The r²SCAN gap changes by 0 meV when squeezed and by 0 meV when stretched, so dE/d ln V is −0.03 eV and dE/dP is 0.2 meV per GPa.", "The least direct gap changes by 0 meV when squeezed and by −1 meV when stretched, so its dE/d ln V is −0.07 eV and its dE/dP is 0.4 meV per GPa.", "The integral of the spin density's size, which is 0.10 μB per atom, changes by −0.76% when squeezed and by +0.81% when stretched, so d ln m/d ln V is 0.79.", "A slope of under 1 eV in the volume is within the method's error, so even its sign is unsure.", "The remaining notes are on the crystal's structure and ground state.", "Without a U, the gap in r²SCAN of a compound with moments on an open d shell can be several times too narrow."]}, "run_times": {"this_property": ["r²SCAN relaxation in a fixed cell, 6 runs (24 atoms, 128 k-points, spin-polarised): from 20 s (1 step) to 66 s (5 steps) on 16 vCPUs (AMD EPYC), summing to 4.3 min.", "r²SCAN single point with band energies, 3 runs (24 atoms, 128 k-points, bands at 39 k-points, spin-polarised): 19 to 24 s each on 16 vCPUs (AMD EPYC), summing to 65 s.", "Together these used 86 vCPU-minutes."]}}